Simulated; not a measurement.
{"formula": "MgCdSe2", "space_group": "P-4m2", "property": "point defect", "of": {"defect": "interstitial Cd"}, "method": {"name": "r²SCAN+rVV10 supercell at one k-point, searched from several starting structures in PBEsol, corrected for its size, and set against HSE06's band edges", "program": "VASP 6.6.1, with our DFT code for the band edges and the permittivity, and pydefect 0.10.1 for the correction", "known_error": "This sort of defect wasn't checked systematically, but donors' levels deeper than 0.1 eV were 0.4 eV from measured ones on average, and anion vacancies' 0.6 eV; formation energies were 0.5 eV off for Schottky and Frenkel pairs, nearly all in halides, and a like calculation of neutral oxygen vacancies was 0.8 eV off."}, "notes": ["Charges from +2 to 0 were calculated, in a supercell of 48 atoms whose images lie 11.3 Å apart. There, at one k-point, VASP relaxed six defect structures with PBEsol, and then, with r²SCAN+rVV10, the best at each charge that the defect held. A relaxation stops, often at its first step in the second functional, once it is predicted to gain under 4 meV more in the first or 8 meV in the second, and that gain is counted. One that runs out of steps may have up to 50 meV left. The size correction (after Kumagai and Oba) uses a static permittivity of 7.9 to 8.1 by axis.", "The remaining notes are on the crystal's structure and ground state.", "The gap in r²SCAN+rVV10 is typically 20 to 30% too narrow, by our tests."], "caution": "Some of these results are doubtful; see the notes after them.", "structure": {"cell": {"a": 4.259, "c": 5.991}, "sites": [["Mg", "1a", 0, 0, 0], ["Cd", "1c", 0.5, 0.5, 0.5], ["Se", "2g", 0, 0.5, 0.2388]], "relaxed_in": "r²SCAN+rVV10", "starting_structure": "a calculated one, made by putting other elements into a structure from the Materials Project or the Crystallography Open Database and relaxing it with the learned potential PET-OMat"}, "values": {"host_band_gap_eV": 2.49, "stable_charges": [2, 1, 0], "further_charges_may_be_stable": true, "transition_levels": [{"charges": "+2/+1", "above_valence_band_eV": 2.12, "below_conduction_band_eV": 0.37}, {"charges": "+1/0", "above_valence_band_eV": 2.31, "below_conduction_band_eV": 0.19}], "formation_energy_with_fermi_level_at_valence_band_top_eV": {"+2": -1.39, "+1": 0.73, "0": 3.04}, "formation_energy_with_fermi_level_in_mid_gap_eV": 1.11, "growth_for_these_energies": {"favours_the_defect": "most", "chemical_potentials_from_elements_at_0_K_eV": {"Cd": 0.0}, "in_equilibrium_with": ["the phases into which the crystal would decompose, in its place", "elemental Cd"]}, "opposite_growth": {"chemical_potentials_from_elements_at_0_K_eV": {"Cd": -1.39}, "in_equilibrium_with": ["the phases into which the crystal would decompose, in its place", "solid MgSe₂ from the Materials Project"], "adds_to_formation_energy_eV": 1.39}, "unpaired_electrons": {"+2": 0, "+1": 1, "0": 0}, "capture_of_a_carrier": {"charge_before": 1, "captures": "hole", "zero_phonon_line_eV": 2.12, "relaxation_energy_eV": 0.34, "mean_phonon_energy_meV": 25, "huang_rhys_factor": 13.9, "classical_barrier_to_nonradiative_capture_eV": 2.31, "emission_peak_if_radiative_eV": 1.78, "emission_width_at_300_K_eV": 0.33}}, "ground_state": {"method": "r²SCAN+rVV10", "program": "our DFT code", "energy_above_hull_meV_per_atom": 14, "magnetic_order": "none"}, "notes_on_the_results": {"notes": ["Aligned by the mean electrostatic potential, HSE06's valence-band top lies 0.30 eV below r²SCAN+rVV10's, and its conduction-band bottom 0.17 eV above r²SCAN+rVV10's, whose gap is 2.02 eV with the supercell's settings. Unless it is said below, a deep level stays put while those edges move, so its depth changes by that edge's shift.", "At a charge of +2, it has 4 Se at 2.62 Å, 4 Mg at 3.16 Å and 2 Cd at 3.17 Å. At a charge of +1, with one unpaired electron, it has 4 Se at 2.70 Å, 2 Cd at 3.08 to 3.12 Å and 4 Mg at 3.11 Å. At a charge of 0, it has 4 Se at 2.83 to 2.86 Å, 2 Cd at 2.98 to 3.04 Å and 4 Mg at 3.01 Å.", "These energies put the crystal 14 meV per atom above its competing phases, which is within the functional's error, so the chemical potentials are those at which those phases coexist.", "At a charge of +1 the defect can capture a hole from the valence-band top, which frees 2.12 eV. The atoms then move, by 2.6 amu^½ Å in mass-weighted distance, and give 0.34 eV to phonons, so the emission peaks at 1.78 eV. Of that relaxation, 0.13 eV is the correction for the cell's size, mostly for the ions' polarisation beyond it. The motion and its forces are only those within the cell. By the forces that set off that motion, the phonons' mean energy is 25 meV, and so the Huang–Rhys factor is 14. That makes the band 0.22 eV wide at half its height in the cold, and 0.33 eV at 300 K. The two states' parabolas cross 2.3 eV up, which is the classical barrier to capture without light. Any error in HSE06's gap passes into these energies. Stiff modes rule the phonons' mean energy, so the Huang–Rhys factor is a lower bound. In our tests in GaN, this method's emission peaks were 0.15 to 0.9 eV too low.", "No run was made at a negative charge, since the search stops where PBEsol shows no level of the defect's own for more electrons, so such a state isn't ruled out.", "With the Fermi level less than 0.69 eV above the valence-band top its energy is below zero, so it would form until it had pushed the Fermi level back.", "The charge +1 is stable by only 0.09 eV, which is within this method's error, so it may not be stable at all. Each charge's spin was chosen in PBEsol, at a k-point that splits degenerate levels, so a higher one may be the true one. Only a few of its possible places were calculated, so a lower one may have been missed. Only the nearest neighbours are listed, so longer bonds may be left out. HSE06 often makes so wide a gap too narrow, by a few tenths of an eV or, in the widest, by over 2 eV, so levels may lie further from one edge or both than is given, and one just inside the true gap may be missed. The edges' error also passes into the formation energies of charged states, and of those with a shallow or localised carrier."]}, "run_times": {"this_property": ["Our DFT code, r²SCAN single point, 2 runs (4 atoms): 3 s (96 k-points) and 7 s (360 k-points) on 4 vCPUs (Intel Xeon).", "Our DFT code, r²SCAN single point with band energies, 3 runs (4 atoms): from 4 s (96 k-points, bands at 3 k-points) to 7 s (96 k-points, bands at 78 k-points) on 4 vCPUs (Intel Xeon), summing to 16 s.", "Our DFT code, HSE06 single point (4 atoms, 108 k-points): 14 s on 16 vCPUs (Intel Xeon).", "Our DFT code, r²SCAN DFPT Γ-point phonons, permittivity and Born charges with their ground state (4 atoms, 150 k-points, 600-point k-mesh for the field's response in a reduced basis): 3.1 min on 4 vCPUs (Intel Xeon).", "pydefect, finite-size charge corrections, 10 runs: 2 to 3 s each on 4 vCPUs, summing to 21 s.", "Its runs, timed or not, include those on the perfect crystal, and any on an element, but not those behind its hull of competing phases."]}}